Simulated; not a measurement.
{"formula": "Pd4GaSn2", "space_group": "P1", "property": "Mössbauer parameters", "of": {"nucleus": "119Sn"}, "method": {"name": "r²SCAN", "program": "dft", "known_error": "In our tests its isomer shifts missed 27 measured ones by 0.12 mm/s on average, and its splittings were typically a quarter off, and too large for tin(II)."}, "notes": ["The parameters are for atoms at rest. Velocities are for the γ ray of 23.87 keV. The splitting has the sign of eQVzz, for the excited level's tabulated quadrupole moment Q of −132 mb (Stone, IAEA, INDC(NDS)-0833, 2021). A site's number counts its element's sites in the structure's order.", "The isomer shift is against CaSnO₃ or SnO₂, from the density at the nucleus by a straight line that is fitted to the measured shifts of 27 sites. How well it ranks similar crystals hasn't been tested.", "Spin–orbit coupling is left out, which can move the gradients at and beside Sn. In our tests it moved some heavy elements' by next to nothing, and Bi's in Bi₂Se₃ by over half.", "Where the asymmetry is near 1, the signs and Vzz's axis say little."], "caution": "The crystal's structure or ground state is in some doubt; see the notes after the results.", "structure": {"cell": {"a": 5.761, "b": 6.944, "c": 7.135, "alpha": 107.21, "beta": 102.56, "gamma": 109.26}, "sites": [["Pd", "1a", 0, 0, 0], ["Pd", "1a", 0.115, 0.7571, 0.4277], ["Pd", "1a", 0.3719, 0.5979, 0.7351], ["Pd", "1a", 0.4043, 0.1898, 0.4245], ["Pd", "1a", 0.5331, 0.6212, 0.3769], ["Pd", "1a", 0.6028, 0.2167, 0.0818], ["Pd", "1a", 0.8217, 0.0392, 0.3755], ["Pd", "1a", 1.0575, 0.447, 0.9809], ["Ga", "1a", 0.3458, 0.8551, 0.1173], ["Ga", "1a", 1.0873, 0.3564, 0.3098], ["Sn", "1a", 0.2194, 0.1709, 0.7434], ["Sn", "1a", 0.6276, 0.0036, 0.6942], ["Sn", "1a", 0.725, 0.6382, 0.0734], ["Sn", "1a", 0.8616, 0.5506, 0.6462]], "relaxed_in": "r²SCAN", "starting_structure": "a calculated one from the Alexandria database"}, "values": {"sites": {"Sn1": {"isomer_shift_mm_per_s": 1.83, "quadrupole_splitting_mm_per_s": 1.28, "Vzz_1e21_V_per_m2": -14.5, "asymmetry": 0.66, "Vzz_axis": "at 59° to its shortest bond (to Pd)"}, "Sn2": {"isomer_shift_mm_per_s": 1.72, "quadrupole_splitting_mm_per_s": 0.89, "Vzz_1e21_V_per_m2": -10.6, "asymmetry": 0.26, "Vzz_axis": "at 41° to its shortest bond (to Pd)"}, "Sn3": {"isomer_shift_mm_per_s": 1.78, "quadrupole_splitting_mm_per_s": 1.08, "Vzz_1e21_V_per_m2": -11.7, "asymmetry": 0.84, "Vzz_axis": "at 45° to its shortest bond (to Pd)"}, "Sn4": {"isomer_shift_mm_per_s": 2.01, "quadrupole_splitting_mm_per_s": -1.58, "Vzz_1e21_V_per_m2": 18.1, "asymmetry": 0.57, "Vzz_axis": "at 82° to its shortest bond (to Pd)"}}, "mean_isomer_shift_mm_per_s": 1.83}, "ground_state": {"method": "r²SCAN", "program": "dft", "energy_above_hull_meV_per_atom": 86, "magnetic_order": "none"}, "notes_on_the_results": {"notes": ["By Löwdin's projections, Sn1's valence shell holds 1.39 s and 2.61 p electrons, of which the p orbital along the axis of Vzz holds 0.99 electrons, and the two across it 0.81 each on average; Sn3's valence shell holds 1.36 s and 2.59 p electrons, of which the p orbital along the axis of Vzz holds 0.95 electrons, and the two across it 0.82 each on average; Sn4's valence shell holds 1.44 s and 2.53 p electrons, of which the p orbital along the axis of Vzz holds 0.74 electrons, and the two across it 0.90 each on average. These counts move charge from anions to cations, so they compare only between sites with like neighbours, and to about 0.03 electron. In our tests an imbalance of under 0.2 electron followed the gradient poorly. In a few test crystals an s electron was worth about +3.6 mm/s of shift, and a p electron −0.4.", "The remaining notes are on the crystal's structure and ground state.", "The crystal's relaxation moved far from the starting structure."]}, "run_times": {"this_property": ["r²SCAN single point with electric field gradients, 2 runs (14 atoms): 68 s (378 k-points) and 3.2 min (792 k-points) on 16 vCPUs (Intel Xeon).", "r²SCAN single point (14 atoms, 392 k-points): 2.2 min on 16 vCPUs (Intel Xeon).", "Together these used 1.8 vCPU-hours."]}}